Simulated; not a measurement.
{"material": "amorphous SiO₂/largely crystalline HfO₂ with an oxide layer of 50% Sm and 50% Ti", "family": "dipole layers between amorphous silica and largely crystalline hafnia", "design": {"dopant": "Ti", "codopant": "Sm", "share": 50}, "added_cations_1e14_per_cm2": {"Sm": 3.63, "Ti": 3.63}, "method": "Learned potentials made this structure. NEP89 quenched the two films, and PET-MAD relaxed them, and then, with every mass set to 25 u, melted the middle of the stack at 5000 K, held it at 3200 K for 4.5 ps, cooled it to 1400 K in 9 ps and then to 100 K, and relaxed it. r²SCAN in our DFT code at 500 eV (PAW, Γ point, dipole correction) then relaxed it for up to 12 steps, towards 0.12 eV/Å. Atoms tagged 0 stayed where the potentials put them, and those tagged 2 moved as one body. The undoped stacks' and crystalline oxides' values were calculated beforehand in our DFT code, with the same PAW files. A threshold shift is the vacuum step of a blank, which is the same stack with a layer of HfO₂, less this stack's. The learned potential is poor for open 4f shells, so it melted Y in place of Sm, and only the DFT relaxation tells the two apart. There Sm is trivalent, with its 4f electrons held in the core, so their levels are left out of the gap.", "check_against_measurements": "This method missed its check: for six elements, differences between mean shifts were 0.32 V off, where 0.25 was allowed and predicting no change gives 0.44. That supports a large change's direction, and not its size. The other quantities are unchecked. No measured shift was compared for Sm. Measured with Ti alone, in other stacks: about +0.25 V for 1 nm of its oxide (Maeng et al., Applied Physics Letters 96, 082905, 2010).", "limits": "There is no silicon channel, gate metal or fixed charge, and the layer was put at the interface by hand. The potentials have no explicit long-range electrostatics. PET-MAD's energies favour large dipoles more than r²SCAN's do, so it probably exaggerates differences between layers. The slab's free faces can set its gap. The melt's height is fixed by an assumed volume for each oxide, which the added thickness mostly repeats.", "note": "This is one small glass. Its step scatters from glass to glass by 0.6 to 1.2 V, depending on the layer, so only the mean of many is a prediction. A state's shares are as our DFT code divides it among the atoms, and another division would give other shares.", "caution": "Some of these results are doubtful; see the notes after them.", "zero_of_the_shifts": "The blank only adds HfO₂ to HfO₂, which should shift nothing, yet its vacuum step lies 0.26 ± 0.05 V from that of the stack with no layer, for an unknown cause. So the zero of these shifts is unsure by about that much, and those from the blank were mostly more negative than the measured ones. This layer's mean shift is negative from the blank and positive from the stack with no layer, so the calculation doesn't show which way it moves a threshold.", "threshold_shift_of_all_cells_V": {"mean": -0.202, "standard_error": 0.065, "cells": 126, "mean_from_the_stack_with_no_layer": 0.062}, "r2SCAN": {"vacuum_step_hafnia_less_silica_eV": -0.314, "slab_gap_eV": 3.183, "highest_filled_state_shares": {"Si": 0.0, "O": 0.96, "Hf": 0.04, "Sm": 0.0, "Ti": 0.0}, "lowest_empty_state_shares": {"Si": 0.01, "O": 0.23, "Hf": 0.05, "Sm": 0.0, "Ti": 0.71}, "threshold_shift_V": -1.058, "largest_force_left_eV_per_angstrom": 0.097, "dopants": {"Sm": {"effective_coordination_number": 5.61, "oxygen_bond_angstrom": 2.346, "share_of_its_oxygens_on_Si": 0.32, "share_of_its_oxygens_on_Hf": 0.73}, "Ti": {"effective_coordination_number": 4.47, "oxygen_bond_angstrom": 1.891, "share_of_its_oxygens_on_Si": 0.39, "share_of_its_oxygens_on_Hf": 0.56}}, "Si_O_Si_bridges": 40, "oxygens_on_one_Si": 15, "O_O_bonds": 0}, "structure_from_the_learned_potentials": {"cell_angstrom": [10.5, 10.5, 29.0], "elements": "Si Si Si O Si O Si O O O O Si Si Si Si O O Si O Si Si O O Si O Si O O Si O O Si O Si O Si Si O Si Si Si O O O O O O O O Si O O O O Si O O O O O O O O O O O O O O O O O O Hf Hf O O O O O O O O O Hf O O O O O O O O Hf O O O Hf O Hf O O Hf O Hf Hf Hf O O O Hf O O Hf Hf O O Hf O O Hf Hf O O O Hf Hf O O Hf Hf O Hf O O O O Hf Hf O O Hf O O O O O O O Sm O Ti O Sm O Ti Ti O O Ti Sm Sm O O O O", "tags": "1011110001110111010111011010011010000100011100000101010010010000010101112111121121112221222121112212112211222222221122221121211112112121121212211111111111111111111111", "positions_angstrom": [[1.35, 5.199, 14.595], [4.583, 10.281, 6.142], [3.429, 7.433, 11.122], [1.283, 10.38, 11.688], [0.72, 8.86, 11.584], [8.244, 3.707, 10.144], [7.96, 3.932, 8.528], [3.571, 0.845, 5.384], [2.392, 4.998, 7.646], [2.274, 2.287, 12.029], [6.052, 6.74, 9.757], [7.159, 7.203, 10.869], [2.43, 1.911, 5.901], [2.602, 0.792, 11.521], [5.511, 2.382, 10.308], [3.041, 0.857, 9.95], [4.439, 0.126, 7.745], [0.934, 2.894, 12.726], [9.932, 1.533, 7.401], [8.895, 2.37, 10.948], [9.669, 9.114, 14.125], [1.974, 7.866, 11.678], [4.771, 2.489, 8.923], [5.363, 6.612, 13.442], [7.883, 2.106, 12.165], [3.667, 1.329, 8.547], [3.148, 6.558, 9.759], [2.744, 3.464, 5.473], [8.448, 7.494, 6.699], [10.1, 8.51, 12.688], [8.762, 8.151, 15.019], [3.612, 7.319, 6.43], [2.623, 4.633, 15.533], [7.721, 10.218, 5.961], [0.664, 5.128, 5.781], [2.115, 6.365, 8.478], [6.062, 6.389, 8.168], [7.097, 8.791, 11.059], [2.249, 4.91, 6.022], [8.604, 1.15, 8.254], [9.87, 1.815, 5.797], [0.126, 4.639, 15.534], [10.484, 8.667, 10.155], [8.649, 6.74, 10.33], [9.361, 3.34, 5.46], [0.924, 1.578, 5.332], [7.606, 2.42, 8.07], [9.434, 7.773, 7.977], [8.337, 8.736, 5.659], [9.91, 7.343, 9.441], [4.711, 6.505, 7.308], [6.01, 0.907, 10.497], [7.852, 10.403, 7.574], [3.888, 0.313, 12.395], [9.651, 4.77, 6.203], [9.295, 4.494, 7.776], [0.634, 6.31, 9.163], [6.132, 10.405, 5.616], [3.072, 6.178, 5.373], [6.735, 6.488, 12.337], [4.128, 8.732, 5.843], [7.008, 7.414, 7.393], [8.808, 6.131, 5.869], [6.715, 4.896, 8.158], [2.352, 7.602, 7.439], [1.028, 2.173, 16.578], [8.712, 0.802, 5.218], [4.14, 6.66, 12.373], [2.51, 1.845, 7.528], [8.995, 1.162, 9.839], [4.379, 8.728, 10.864], [10.311, 2.85, 11.544], [8.65, 1.676, 23.709], [2.759, 1.048, 17.081], [7.397, 1.136, 17.551], [4.248, 10.221, 17.594], [3.438, 3.052, 17.621], [8.62, 3.426, 21.755], [8.192, 3.442, 14.41], [9.956, 4.434, 17.813], [0.965, 8.662, 23.782], [4.669, 8.536, 20.055], [9.996, 8.756, 20.091], [10.04, 5.314, 20.188], [4.774, 5.164, 22.239], [8.654, 8.668, 23.718], [8.617, 10.415, 21.763], [3.958, 7.494, 17.331], [5.894, 3.417, 21.942], [3.404, 1.668, 23.721], [8.623, 6.926, 21.753], [4.645, 1.885, 20.151], [0.65, 6.92, 21.953], [3.302, 3.33, 19.648], [8.97, 10.392, 18.272], [7.825, 5.745, 16.316], [3.406, 8.659, 23.709], [7.364, 6.917, 23.335], [1.362, 3.438, 19.198], [10.03, 5.172, 22.24], [6.367, 0.437, 15.703], [5.42, 7.705, 14.618], [7.358, 3.421, 23.335], [3.371, 6.897, 21.761], [1.391, 4.161, 17.18], [4.358, 10.479, 19.551], [10.03, 8.667, 22.252], [3.364, 10.421, 21.764], [3.365, 3.408, 21.755], [3.404, 5.155, 23.715], [10.031, 1.669, 22.247], [0.963, 1.67, 23.777], [0.961, 5.17, 23.773], [7.362, 10.419, 23.343], [3.333, 7.043, 19.28], [8.45, 7.234, 18.646], [0.642, 3.419, 21.956], [2.115, 10.415, 23.352], [6.215, 8.665, 23.767], [0.643, 10.417, 21.969], [9.789, 3.405, 19.571], [4.684, 0.485, 14.325], [6.209, 5.168, 23.764], [6.622, 2.979, 16.614], [8.651, 5.176, 23.706], [8.498, 3.898, 16.394], [7.58, 1.439, 14.258], [6.381, 0.211, 19.014], [0.542, 9.626, 14.892], [2.114, 6.911, 23.346], [0.454, 10.338, 19.13], [1.82, 5.957, 18.264], [4.773, 1.669, 22.245], [2.433, 0.817, 19.154], [6.211, 1.674, 23.768], [10.256, 1.49, 20.113], [8.904, 1.573, 16.015], [4.782, 8.663, 22.242], [10.481, 6.961, 19.028], [5.889, 10.418, 21.958], [8.289, 2.725, 18.422], [2.114, 3.415, 23.344], [5.896, 6.914, 21.944], [4.094, 5.169, 19.857], [6.291, 10.332, 13.147], [1.123, 10.283, 17.155], [5.427, 5.138, 14.104], [5.708, 2.374, 13.916], [9.039, 0.1, 13.953], [6.876, 4.108, 12.805], [1.268, 4.415, 13.159], [5.071, 8.569, 16.335], [5.5, 3.624, 11.198], [7.783, 9.077, 19.6], [6.727, 8.443, 17.093], [0.081, 0.958, 15.438], [5.694, 9.888, 11.509], [10.322, 7.497, 17.088], [1.753, 8.334, 19.178], [8.36, 7.402, 16.716], [4.716, 3.606, 15.607], [1.744, 8.156, 16.187], [3.541, 1.763, 15.332], [1.481, 6.785, 14.578], [0.53, 1.946, 13.984], [3.658, 9.532, 15.313]]}, "structure_after_r2SCAN": {"cell_angstrom": [10.5, 10.5, 29.0], "elements": "Si Si Si O Si O Si O O O O Si Si Si Si O O Si O Si Si O O Si O Si O O Si O O Si O Si O Si Si O Si Si Si O O O O O O O O Si O O O O Si O O O O O O O O O O O O O O O O O O Hf Hf O O O O O O O O O Hf O O O O O O O O Hf O O O Hf O Hf O O Hf O Hf Hf Hf O O O Hf O O Hf Hf O O Hf O O Hf Hf O O O Hf Hf O O Hf Hf O Hf O O O O Hf Hf O O Hf O O O O O O O Sm O Ti O Sm O Ti Ti O O Ti Sm Sm O O O O", "tags": "1011110001110111010111011010011010000100011100000101010010010000010101112111121121112221222121112212112211222222221122221121211112112121121212211111111111111111111111", "positions_angstrom": [[1.396, 5.235, 14.425], [4.583, 10.281, 6.142], [3.5, 7.459, 11.072], [1.311, 10.4, 11.68], [0.783, 8.873, 11.528], [8.292, 3.698, 10.133], [7.96, 3.932, 8.528], [3.571, 0.845, 5.384], [2.392, 4.998, 7.646], [2.369, 2.3, 11.936], [6.087, 6.743, 9.747], [7.223, 7.308, 10.778], [2.43, 1.911, 5.901], [2.647, 0.78, 11.48], [5.544, 2.439, 10.292], [3.032, 0.788, 9.903], [4.439, 0.126, 7.745], [1.018, 2.908, 12.601], [9.932, 1.533, 7.401], [8.984, 2.342, 10.893], [9.727, 9.096, 14.019], [2.057, 7.914, 11.631], [4.771, 2.489, 8.923], [5.486, 6.693, 13.358], [8.006, 2.073, 12.118], [3.667, 1.329, 8.547], [3.169, 6.552, 9.738], [2.744, 3.464, 5.473], [8.448, 7.494, 6.699], [10.135, 8.477, 12.581], [8.82, 8.127, 14.902], [3.612, 7.319, 6.43], [2.682, 4.692, 15.348], [7.721, 10.218, 5.961], [0.664, 5.128, 5.781], [2.115, 6.365, 8.478], [6.062, 6.389, 8.168], [7.194, 8.902, 10.808], [2.249, 4.91, 6.022], [8.604, 1.15, 8.254], [9.87, 1.815, 5.797], [0.193, 4.659, 15.38], [10.579, 8.686, 10.079], [8.7, 6.755, 10.31], [9.361, 3.34, 5.46], [0.924, 1.578, 5.332], [7.606, 2.42, 8.07], [9.434, 7.773, 7.977], [8.337, 8.736, 5.659], [9.952, 7.357, 9.425], [4.711, 6.505, 7.308], [6.102, 0.989, 10.454], [7.852, 10.403, 7.574], [3.954, 0.303, 12.305], [9.651, 4.77, 6.203], [9.295, 4.494, 7.776], [0.64, 6.291, 9.151], [6.132, 10.405, 5.616], [3.072, 6.178, 5.373], [6.838, 6.687, 12.274], [4.128, 8.732, 5.843], [7.008, 7.414, 7.393], [8.808, 6.131, 5.869], [6.715, 4.896, 8.158], [2.352, 7.602, 7.439], [1.122, 2.213, 16.429], [8.712, 0.802, 5.218], [4.226, 6.72, 12.334], [2.51, 1.845, 7.528], [9.038, 1.125, 9.812], [4.455, 8.731, 10.753], [10.414, 2.851, 11.404], [8.766, 1.697, 23.538], [2.83, 1.102, 16.953], [7.54, 1.115, 17.422], [4.313, 10.24, 17.436], [3.526, 3.098, 17.458], [8.735, 3.448, 21.584], [8.35, 3.436, 14.305], [10.087, 4.499, 17.682], [1.081, 8.683, 23.612], [4.821, 8.558, 19.89], [10.12, 8.743, 19.927], [10.181, 5.332, 20.036], [4.89, 5.185, 22.068], [8.769, 8.689, 23.548], [8.733, 10.436, 21.592], [4.161, 7.529, 17.222], [6.01, 3.438, 21.772], [3.52, 1.69, 23.55], [8.738, 6.947, 21.583], [4.753, 1.907, 19.978], [0.765, 6.942, 21.783], [3.41, 3.351, 19.493], [9.072, 10.376, 18.152], [7.891, 5.704, 16.197], [3.521, 8.68, 23.538], [7.479, 6.938, 23.164], [1.478, 3.476, 19.035], [10.146, 5.193, 22.07], [6.445, 0.359, 15.591], [5.58, 7.74, 14.57], [7.474, 3.443, 23.164], [3.486, 6.919, 21.59], [1.502, 4.202, 17.014], [4.452, 10.501, 19.392], [10.146, 8.688, 22.081], [3.48, 10.442, 21.594], [3.481, 3.43, 21.584], [3.519, 5.176, 23.544], [10.146, 1.691, 22.076], [1.079, 1.691, 23.607], [1.076, 5.191, 23.602], [7.477, 10.44, 23.172], [3.475, 7.069, 19.128], [8.576, 7.139, 18.513], [0.758, 3.441, 21.786], [2.23, 10.436, 23.182], [6.33, 8.686, 23.596], [0.759, 10.438, 21.798], [9.926, 3.428, 19.42], [4.784, 0.472, 14.21], [6.325, 5.189, 23.594], [6.792, 2.887, 16.432], [8.766, 5.197, 23.535], [8.655, 3.893, 16.279], [7.673, 1.462, 14.168], [6.451, 0.238, 18.849], [0.612, 9.616, 14.753], [2.229, 6.933, 23.175], [0.531, 10.348, 18.981], [1.966, 6.002, 18.056], [4.889, 1.69, 22.074], [2.529, 0.854, 19.007], [6.327, 1.696, 23.597], [10.374, 1.508, 19.948], [9.037, 1.548, 15.89], [4.897, 8.684, 22.072], [10.605, 6.957, 18.866], [6.005, 10.44, 21.788], [8.444, 2.735, 18.255], [2.23, 3.437, 23.173], [6.011, 6.935, 21.774], [4.205, 5.189, 19.7], [6.364, 10.277, 13.013], [1.197, 10.337, 16.994], [5.602, 5.201, 13.956], [5.832, 2.351, 13.779], [9.086, 0.07, 13.843], [7.147, 4.235, 12.64], [1.307, 4.445, 12.993], [5.246, 8.654, 16.247], [5.565, 3.705, 11.144], [7.794, 8.984, 19.501], [6.894, 8.46, 17.05], [0.191, 0.948, 15.309], [5.766, 9.917, 11.379], [10.399, 7.506, 16.945], [1.897, 8.355, 18.991], [8.461, 7.36, 16.603], [4.858, 3.648, 15.463], [1.929, 8.145, 16.076], [3.629, 1.75, 15.193], [1.496, 6.814, 14.381], [0.597, 1.957, 13.843], [3.788, 9.502, 15.155]]}, "notes_on_the_results": {"known_limit": "Where our DFT code holds a lanthanide's 4f shell in the core, it uses pslibrary's PAW files with an added f projector. That projector was set by agreement with VASP, so a repeat in VASP isn't wholly independent. "}, "run_times": ["melt and quench of 2 cells with the learned potential PET-MAD, 64 runs (166 atoms): 2,433 to 7,972 s each on 4 vCPUs (AMD EPYC, Intel Xeon).", "r²SCAN relaxation in our DFT code, 128 runs (166 atoms): 126 to 1,040 s each on 16 vCPUs (AMD EPYC, Intel Xeon).", "HSE06 single point in our DFT code, 4 runs (166 atoms): 474 to 921 s each on 16 vCPUs (AMD EPYC)."]}